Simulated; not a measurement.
{"formula": "Sn4SeS3", "space_group": "Pmn2_1", "property": "effective masses", "method": {"name": "r²SCAN+rVV10 without spin–orbit coupling or phonons, as the bare bands' conductivity masses, averaged over each edge's carriers at 300 K", "program": "The DFT code and BoltzTraP2 26.3.1", "known_error": "In our tests against HSE06 with spin–orbit coupling, r²SCAN's mean masses were 8% off for the electrons of 12 semiconductors and 13% off for the holes of nine, which were mostly too light."}, "notes": ["The layers lie in the ac plane.", "A carrier's mass is the harmonic mean over directions.", "The distance to the next band is the least at one k-point, among the states within 0.1 eV of the edge.", "Coordinates of k are in the reciprocal axes of the conventional cell."], "caution": "The crystal's structure or ground state is in some doubt; see the notes after the results.", "structure": {"cell": {"a": 11.57, "b": 6.293, "c": 5.887}, "sites": [["Sn", "2a", 0, 0.2325, 0], ["Sn", "2a", 0, 0.7498, 0.479], ["Sn", "4b", 0.2429, 0.2361, 0.4988], ["Se", "2a", 0, 0.807, 0.9533], ["S", "2a", 0, 0.1576, 0.4505], ["S", "4b", 0.2499, 0.1709, 0.9473]], "relaxed_in": "r²SCAN+rVV10", "starting_structure": "a calculated one from the Alexandria database"}, "values": {"electron_mass_mₑ": 0.38, "electron_masses_by_direction_mₑ": {"along b": 0.19, "along c": 0.73, "along a": 0.81}, "electron_mass_within_layers_mₑ": 0.77, "electron_density_of_states_mass_mₑ": 0.5, "effective_density_of_conduction_states_at_300_K_per_cm3": 8.8e+18, "conduction_bottom_at": "zone-boundary point k = (0, 0.5, 0)", "distance_to_the_next_conduction_band_eV": 0.38, "hole_mass_mₑ": 0.91, "hole_masses_by_direction_mₑ": {"along b": 0.66, "along c": 1.0, "along a": 1.2}, "hole_mass_within_layers_mₑ": 1.1, "hole_density_of_states_mass_mₑ": 1.2, "effective_density_of_valence_states_at_300_K_per_cm3": 3.4e+19, "valence_top_at": "zone-boundary point k = (0, 0.5, 0)", "distance_to_the_next_valence_band_eV": 0.21}, "ground_state": {"method": "r²SCAN+rVV10", "program": "dft", "energy_above_hull_meV_per_atom": 65, "magnetic_order": "none"}, "notes_on_the_results": {"notes": ["The remaining notes are on the crystal's structure and ground state.", "Another structure of this formula, one from OQMD in space group Pm, lies 61 meV per atom below the crystal.", "In r²SCAN+rVV10, a gap as narrow as this crystal's is often half the real one, or less."]}, "run_times": {"this_property": ["r²SCAN+rVV10 single point with band energies, 6 runs (16 atoms, 72 k-points): from 16 s (bands at 36 k-points) to 66 s (bands at 320 k-points) on 16 vCPUs (AMD EPYC), summing to 4.0 min.", "BoltzTraP2, band interpolation and Boltzmann transport (16 atoms, 5 bands, 664 irreducible k-points): 15 s on 4 vCPUs (AMD EPYC).", "Together these used 64 vCPU-minutes."]}}